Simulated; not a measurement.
{"formula": "BaPdCuSb2", "space_group": "P4/nmm", "property": "orbital make-up of the electronic states", "method": {"name": "r²SCAN, with Löwdin's projections of the states", "program": "our DFT code", "known_error": "In our tests on 61 crystals, our DFT code and VASP agreed within 0.05 eV on a centre and 1 point on a share nine times in ten, but another choice of orbitals often changes a share by 10 to 60% of itself, and typically moves a centre by 0.1 eV, or by 0.3 for an early metal's d and 0.7 for a metal's p."}, "notes": ["Our DFT code projects the states on free atoms' orbitals, made orthogonal by Löwdin's method, and our own script averages over energy, so counts and shares are approximate.", "A shell's centre is the mean energy of the middle 80% of its filled states, over all its element's atoms, and its marks are the means around their 10% and 90% points. Its count includes its share of the bonds, so a formally empty shell has one too.", "Energies are from the Fermi level, and states are counted down to −12 eV, or −17 for Ba 5p, Sb 5s and Sb 5p. A shell may have gaps between its marks, so its centre is a mean and needn't be a level. Weight in a distant band can pull a mark far out, and the centre too.", "Densities of states are of both spins, and are converged to about 5%, except beside narrow peaks and in dips. Those at the Fermi level are averaged over about 0.1 eV, so beside a steep edge they take in its tail.", "The rest of the states lies in shells that aren't named, such as most elements' outer s, or in no orbital, as between the atoms. Most metals' empty p shells aren't projected on, so their neighbours' counts and shares take in part of that weight.", "The empty d shell of Ba is projected on for the shares, and not for the counts.", "The d shell of Ba is wide enough to take in part of the neighbours' states, so its weight at the Fermi level can be too high.", "These states are calculated without spin–orbit coupling, which would split Ba 5p and Sb 5p."], "values": {"filled_shells": {"Ba 5p": {"electrons_per_atom": 6.0, "centre_eV": -13.5, "lower_mark_eV": -13.7, "upper_mark_eV": -12.7}, "Pd 4d": {"electrons_per_atom": 9.4, "centre_eV": -3.31, "lower_mark_eV": -4.7, "upper_mark_eV": -1.7}, "Cu 3d": {"electrons_per_atom": 9.8, "centre_eV": -2.78, "lower_mark_eV": -3.5, "upper_mark_eV": -1.9}, "Sb 5s": {"electrons_per_atom": 1.7, "centre_eV": -9.39, "lower_mark_eV": -11.0, "upper_mark_eV": -4.1}, "Sb 5p": {"electrons_per_atom": 3.9, "centre_eV": -2.92, "lower_mark_eV": -5.5, "upper_mark_eV": -0.6}}, "states_at_the_fermi_level_per_eV_per_atom": 0.38, "mean_states_per_eV_per_atom_in_ranges_from_the_fermi_level": {"−1.5 to 0 eV": 0.56, "−0.3 to 0 eV": 0.42, "0 to 0.3 eV": 0.35, "0 to 1.5 eV": 0.25}, "shares_at_the_fermi_level_percent": {"Sb 5p": 53, "Pd 4d": 15, "Ba 5d": 14, "Cu 3d": 8, "Sb 5s": 3, "the rest": 7}, "states_at_the_fermi_level_per_eV_per_atom_of_its_element": {"Ba 5d": 0.27, "Pd 4d": 0.29, "Cu 3d": 0.16, "Sb 5s": 0.031, "Sb 5p": 0.5}}, "structure": {"origin_choice": 2, "cell": {"a": 4.717, "c": 10.867}, "sites": [["Ba", "2c", 0.25, 0.25, 0.241], ["Pd", "2c", 0.25, 0.25, 0.6236], ["Cu", "2a", 0.75, 0.25, 0], ["Sb", "2b", 0.75, 0.25, 0.5], ["Sb", "2c", 0.25, 0.25, 0.8766]], "relaxed_in": "r²SCAN", "starting_structure": "a calculated one from the Open Quantum Materials Database"}, "ground_state": {"method": "r²SCAN", "program": "our DFT code", "energy_above_hull_meV_per_atom": 10, "magnetic_order": "none"}, "notes_on_the_results": {"notes": ["Within 1.5 eV of the Fermi level the density of states, per eV and atom and averaged over about 0.1 eV, is highest (0.77) at −1.20 eV. Within 1.5 eV of the Fermi level it is lowest (0.13) at +1.30 eV."]}, "run_times": {"this_property": ["Our DFT code, r²SCAN single point with density of states, 2 runs (10 atoms, 256 k-points, 1,176-point k-mesh for the density of states): 14 to 26 s each on 16 vCPUs (AMD EPYC).", "Of these, the runs added for the analysis of the shells (methods run: r²SCAN) used 3.7 vCPU-minutes.", "Of these, the runs added for the analysis of the Fermi level (methods run: r²SCAN) used 6.9 vCPU-minutes.", "A calculation may also rest on runs that weren't added for it."]}}